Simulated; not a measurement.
{"formula": "La8Ir5Pd", "space_group": "I-4", "property": "surface energy and work function", "of": {"face": "(1 0 1)", "terminations": ["half a plane of Ir, with Ir at 0.81 Å, La at 0.92 Å and 2 La at 1.55 Å beneath it as cut", "half a plane of Ir, with LaIr at 0.84 Å beneath it as cut"]}, "method": {"name": "r²SCAN on a slab", "program": "dft"}, "notes": ["The cut leaves half of one plane on each side, and a face that ends in a whole plane can have very different values.", "The cut breaks 19.1 La–Ir (2.83 to 3.48 Å), 10.4 La–La (3.55 to 3.97 Å) and 1.7 La–Pd (3.43 Å) bonds per nm², for the two new faces together.", "The slab's two sides differ, so its energy and stress are their means, and any pair of numbers is in the order of the terminations.", "The slab is bare and stoichiometric. A learned potential (PET-OMat) chose its cut and starting positions, from which r²SCAN relaxed it, with its middle held.", "The values leave out spin–orbit coupling."], "caution": "Some of these results are doubtful; see the notes after them.", "structure": {"cell": {"a": 9.062, "c": 8.955}, "sites": [["La", "8g", 0.0568, 0.3033, 0.9281], ["La", "8g", 0.0588, 0.1871, 0.3213], ["Ir", "2a", 0, 0, 0], ["Ir", "8g", 0.1296, 0.2478, 0.623], ["Pd", "2c", 0, 0.5, 0.25]], "relaxed_in": "r²SCAN", "starting_structure": "a calculated one from the Alexandria database", "slab": {"atoms": 56, "thickness_A": 12.7, "surface_cell": {"a": 7.82, "b": 15.01, "gamma": 100.3}}}, "values": {"mean_surface_energy_J_per_m2": null, "work_function_eV": null}, "ground_state": {"method": "r²SCAN", "program": "dft", "energy_above_hull_meV_per_atom": 0, "magnetic_order": "none"}, "notes_on_the_results": {"notes": ["More than 3.5 Å below the face, neighbouring atoms move 0.5 Å against each other as the slab relaxes, so it may no longer be a piece of this crystal. So its figures are unreliable, and none is given as a value."], "on_the_method": {"known_error": "None applies, since it gives no value."}}, "run_times": {"this_property": ["The learned potential PET-OMat, first guess at the structure, which DFT may not use (14 atoms): 7 s on 4 vCPUs (AMD EPYC).", "The learned potential PET-OMat, screening and relaxations of candidate slabs, 4 runs (at most 112 atoms): from 67 s (1 face) to 5.6 min (13 faces) on 16 vCPUs (AMD EPYC), summing to 10 min.", "r²SCAN relaxation in a fixed cell, 6 runs (cell with vacuum): from 2.5 min (42 atoms, 20 k-points, 8 steps) to 15 min (56 atoms, 15 k-points, 7 steps) on 16 vCPUs, summing to 36 min.", "r²SCAN single point, 11 runs: from 2.3 min to 6.2 min (both of those: 28 atoms, 308 k-points) on 16 vCPUs, summing to 42 min.", "Together these used 24 vCPU-hours.", "These runs were for 6 cuts of its faces together."]}}